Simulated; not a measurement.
{"formula": "KNa2AsO4", "space_group": "Pmn2_1", "property": "spin–orbit splittings at the band edges", "method": {"name": "r²SCAN with spin–orbit coupling", "program": "dft", "known_error": "In our tests on 11 semiconductors with no atom heavier than tellurium, r²SCAN's split-off energies were typically 5% under the measured ones (in Carrier and Wei, arXiv:cond-mat/0403409), while its gaps are usually too narrow, and its spin splittings have had only one test against measurement (Sakano et al., arXiv:1205.3005)."}, "notes": ["The bands, and so the gap, were made self-consistent with spin–orbit coupling, with no atom moved.", "Coordinates of k are in the reciprocal axes of the conventional cell.", "The remaining notes are on the crystal's structure and ground state.", "The gap in r²SCAN is typically 20 to 30% too narrow, by our tests."], "structure": {"cell": {"a": 8.109, "b": 5.521, "c": 5.508}, "sites": [["K", "2a", 0, 0.2409, 0], ["Na", "4b", 0.2486, 0.2956, 0.4892], ["As", "2a", 0, 0.8018, 0.4702], ["O", "2a", 0, 0.1062, 0.5166], ["O", "2a", 0, 0.749, 0.1661], ["O", "4b", 0.174, 0.6827, 0.5918]], "relaxed_in": "r²SCAN", "starting_structure": "a calculated one from the Alexandria database"}, "values": {"r²SCAN_gap_without_the_coupling_eV": 4.31, "r²SCAN_gap_with_the_coupling_eV": 4.31, "valence_top_at": "zone-boundary point k = (0, 0.5, 0)", "conduction_bottom_at": "Γ", "valence_spin_splitting_meV": 0, "valence_spin_splitting_coefficient_α_eV_Å": "under 0.05", "conduction_spin_splitting_meV": 0, "conduction_spin_splitting_coefficient_α_eV_Å": "under 0.05"}, "ground_state": {"method": "r²SCAN", "program": "dft", "energy_above_hull_meV_per_atom": 9, "magnetic_order": "none"}, "notes_on_the_results": {"notes": ["Without the coupling, neither edge is a threefold level that lies clear of the other bands, so no split-off energy is given.", "Spins at the valence edge: the band's two branches lie within 1 meV of each other. Near the zone-boundary point k = (0, 0.5, 0) they have no splitting that is linear in k, or one with a coefficient under 0.05 eV Å. The fit gives about 0.008, which is too small to be resolved here.", "Spins at the conduction edge: the band's two branches lie within 1 meV of each other. Near Γ they have no splitting that is linear in k, or one with a coefficient under 0.05 eV Å.", "The remaining notes are on the crystal's structure and ground state.", "The crystal lies 9 meV per atom above another structure of this formula, one from OQMD in space group I-42m."]}, "run_times": {"this_property": ["r²SCAN+SOC single point with band energies (16 atoms, 36 k-points, with a search for the band edges over many further k-points): 55 s on 16 vCPUs (Intel Xeon)."]}}